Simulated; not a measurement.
{"property": "migration barrier of a dopant or an impurity", "host": "GeO2", "host_structure": "α-quartz", "guest": "In", "defect": "interstitial In", "charge": 3, "unpaired_electrons": 0, "choice_of_charge": "A rough first look in r²SCAN tried the charges +3 and +1. This one was taken as the lowest of those over part of the gap. It needn't be the stable one at a given Fermi level.", "definition": "The highest point of the lowest path that was found on which the guest can travel without end in at least one direction, counted from the defect's lowest form (a form is a relaxed local minimum), at a fixed charge and spin. As for diffusion in equilibrium, the path needn't pass through that form, though a guest that starts there has to get out of it first. The guest may take a host atom's site while that atom stays beside it (within 3.3 Å for the lowest form, unless the path has a lower one, and about 4.7 Å on the way, or 0.3 Å more in the larger cell). It leaves out the energy to form the defect, and any trapping at others.", "method": "Plane-wave PAW DFT in our DFT code, on the host's r²SCAN lattice, with the supercell fixed and all atoms free. Forms were relaxed from many starts and joined by climbing-image elastic bands, in r²SCAN at 420 eV, in 72 sites with one mean-value k-point. The search then went on from its low forms and hops in 243 sites with the Γ point. In all it took 120 relaxations and 71 bands in r²SCAN. r²SCAN's barrier is from single points on the deciding structures, at 520 eV with one mean-value k-point. HSE06's adds to each of those the change from r²SCAN to HSE06 in the 72-site cell, where both relaxed the forms and the bands. HSE06 had no search of its own. The barrier has no spin polarisation. Single points at 420 eV, with the searches' k-points, then tested the lowest form and the highest saddle against r²SCAN's triplet and, if that lay under 2.5 eV above, against a start with opposite spins. Warnings about magnetism can come from those. A charged cell has a uniform background, and no correction, which would nearly cancel in a barrier. There is no zero-point, thermal, spin–orbit or added dispersion term.", "known_errors": "Against measured barriers of interstitials, r²SCAN missed 13 in covalent semiconductors, mostly silicon, by 0.11 eV on average (at worst 0.75 too low); 5 of H, Li and He in TiO₂, SnO₂ and In₂O₃ by 0.42 eV on average (at worst 1.15 too low); and 10 loosely measured ones, most in nitrides, by 0.43 eV on average (at worst 1.15 too low). HSE06 did about as well. None was of a halogen or in HfO₂, ZrO₂ or Al₂O₃, and a measured barrier can include trapping or be along a harder direction. The search can miss a lower form or path. A second one, with other random starts and twice the effort, moved 3 of 97 barriers by over 0.1 eV. VASP, on the same structures, came within 0.02 eV of 18 r²SCAN barriers of closed-shell defects in hosts with a gap, on average, and 0.11 at worst.", "migration_barrier_eV": {"r2SCAN": 0.43, "HSE06": 0.42}, "r2SCAN_barrier_is_for_travel": "along [0 0 1]", "directions": {"about": "These are r²SCAN's as relaxed, and those by extent count from form A. Directions and planes are in the conventional cell, and stand for their equivalents, which together may span more dimensions than one path does. All but the lowest had a lighter search, and so are upper bounds.", "r2SCAN_barriers_by_extent_of_travel_eV": {"along [0 0 1]": 0.43, "in all three dimensions": 1.55}}, "path": {"about": "Structures and energies here are r²SCAN's as relaxed, before the final single points, and energies count from form A. A letter stands for all of a form's copies by symmetry, and a hop may be taken either way. Up to five of the lowest forms are listed, with those on the path. Other atoms than those named may lie well off their sites.", "forms": {"A": {"r2SCAN_energy_eV": 0.0, "is": "In between the sites. Nearest to the guest are 6 O at 2.10 to 2.29 Å."}, "B": {"r2SCAN_energy_eV": 0.12, "is": "In between the sites. Nearest to the guest are 6 O at 2.09 to 2.33 Å."}, "C": {"r2SCAN_energy_eV": 0.33, "is": "In between the sites. Nearest to the guest are 5 O at 2.04 to 2.22 Å."}, "D": {"r2SCAN_energy_eV": 0.41, "is": "In between the sites. Nearest to the guest are 1 O at 1.96 Å and 5 O at 2.16 to 2.42 Å."}, "E": {"r2SCAN_energy_eV": 0.69, "is": "In between the sites. Nearest to the guest are 6 O at 2.01 to 2.45 Å."}}, "hops": [{"hop": 1, "between": ["B", "A"], "largest_moves": "In by 2.3 Å", "r2SCAN_energies_along_it_eV": [0.12, 0.24, 0.38, 0.43, 0.36, 0.15, 0.0], "is_the_highest": true}], "a_sequence_of_hops_that_repeats": [1, 1], "at_the_highest_saddle": "Nearest to the guest are 4 O at 2.04 to 2.14 Å and 1 O at 2.53 Å."}, "r2SCAN_as_relaxed_by_sites_in_the_supercell_eV": {"72": 0.38, "243": 0.43, "72, for the larger cell's form and saddle": 0.39}, "structures": {"about": "The cells are the host's r²SCAN ones. The atoms are those within 4.5 Å of the guest, in Å from it, as r²SCAN relaxed them. The saddle needn't lie beside the lowest form.", "space_group": "P3_121 (152)", "conventional_cell_ang": [[4.986, 0.0, 0.0], [-2.493, 4.318, 0.0], [0.0, 0.0, 5.677]], "supercell_ang": [[-7.48, 12.955, 0.0], [-7.48, -12.955, 0.0], [0.0, 8.637, 17.032]], "lowest_form": ["In 0.00 0.00 0.00", "O 2.06 0.21 0.35", "O -1.21 -1.68 -0.35", "O -0.31 1.74 1.33", "O -1.35 1.14 -1.33", "O 1.03 0.54 -1.97", "O -0.99 -0.62 1.97", "Ge 2.31 1.41 -1.01", "Ge -2.37 -1.29 1.01", "Ge -0.49 0.82 -2.91", "Ge -0.47 0.84 2.91", "O 1.58 2.85 -0.42", "O -3.27 0.06 0.41", "O 1.08 -2.77 -1.46", "O 1.86 -2.32 1.46", "Ge -0.52 -3.26 -0.98", "Ge 3.08 -1.18 0.98", "Ge 0.55 3.28 0.95", "Ge -3.12 1.17 -0.95", "O -1.03 -0.74 -3.40", "O 1.15 0.52 3.40", "O -0.65 -4.21 0.45", "O 3.98 -1.54 -0.44", "O 3.88 1.56 -1.60", "O -3.29 -2.58 1.60", "O -3.53 2.74 -0.38", "O -0.60 4.42 0.38"], "highest_saddle": ["In 0.00 0.00 0.00", "O 1.73 -0.87 0.63", "O -1.54 0.87 1.16", "O -1.68 -0.09 -1.28", "O 1.48 1.46 -0.51", "O -0.86 -2.35 -0.38", "O 0.51 -1.20 -2.40", "Ge -1.13 -1.69 -2.02", "Ge 2.88 0.43 0.06", "Ge -2.91 0.45 0.00", "O 0.63 2.08 2.39", "Ge -1.01 2.47 1.97", "Ge 1.68 -2.05 2.07", "O 0.62 -1.19 3.14", "O -1.82 -2.08 2.34", "Ge 1.52 2.73 -1.88", "O -1.14 3.43 0.53", "O 0.56 1.96 -3.11", "Ge -0.02 -3.89 0.06", "O 1.04 -3.50 1.39", "O 3.66 0.01 -1.39", "O -3.78 -0.88 0.61", "O 3.63 0.87 1.51", "O -1.87 2.95 -2.32", "Ge -0.99 -1.52 3.79", "O -3.80 1.78 -0.55", "Ge 1.49 -1.91 -3.75"]}, "warnings_in_any_run_including_those_set_aside": {"cutoff_below_recommended": "The cutoff of 420 eV is below the recommended 500 eV.", "neb_end_point": "The first end point is at least 0.117 eV higher than another geometry on the same side of the energy maximum, so the barrier from this end point is underestimated."}, "run_times": ["a first look at one charge, with several r²SCAN relaxations side by side, in our DFT code (73 atoms): 143 s on 16 vCPUs (AMD EPYC).", "a stretch of the search, which is many r²SCAN relaxations and elastic bands, in our DFT code, 2 runs (73 to 244 atoms): 2,288 to 5,124 s each on 16 vCPUs (AMD EPYC).", "r²SCAN single point, in our DFT code, 2 runs (73 atoms): 17 to 18 s each on 16 vCPUs (AMD EPYC).", "r²SCAN single point, at the higher cutoff and on the finer mesh, in our DFT code, 3 runs (244 atoms): 68 to 94 s each on 16 vCPUs (AMD EPYC).", "relaxations in r²SCAN and then in HSE06, in our DFT code, 2 runs (73 atoms): 58 to 84 s each on 16 vCPUs (AMD EPYC, Intel Xeon).", "elastic bands in r²SCAN and then in HSE06, with their ends' relaxations, in our DFT code (73 atoms): 324 s on 16 vCPUs (AMD EPYC).", "HSE06 single point, in our DFT code (73 atoms): 45 s on 16 vCPUs (AMD EPYC).", "r²SCAN single points that test a closed shell against spin-polarised states, in our DFT code, 3 runs (73 to 244 atoms): 44 to 155 s each on 16 vCPUs (AMD EPYC)."]}